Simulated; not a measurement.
{"formula": "CaCuIn2", "space_group": "Cmcm", "property": "vacancy", "of": {"defect": "Ca vacancy", "charge": 0}, "method": {"name": "r²SCAN supercell, relaxed in a fixed cell", "program": "dft", "known_error": "In 25 pure metals the vacancy's energy was 0.3 eV from the measured one on average and up to 1.1 eV off; no alloy or metallic compound was checked, and of magnetic compounds only two oxides, whose O vacancies were 0.3 and 0.9 eV too high."}, "notes": ["It is in a supercell of 48 atoms that repeats every 10.7 Å.", "In the compound the chemical potential of Ca is at most its element's, and wherever it is lower, the vacancy costs less by as much."], "values": {"formation_energy_with_its_atom_put_in_its_element_eV": 2.15, "the_same_with_no_atom_moved_eV": 2.3, "element_as": "fcc Ca (space group Fm-3m)", "change_of_net_moment_muB": 0.0}, "structure": {"cell": {"a": 4.432, "b": 10.74, "c": 7.431}, "sites": [["Ca", "4c", 0, 0.067, 0.25], ["Cu", "4c", 0, 0.7846, 0.25], ["In", "8f", 0, 0.3557, 0.0516]], "relaxed_in": "r²SCAN", "starting_structure": "a measured one from the Crystallography Open Database"}, "ground_state": {"method": "r²SCAN", "program": "dft", "energy_above_hull_meV_per_atom": 39, "magnetic_order": "none"}, "notes_on_the_results": {"notes": ["Relaxing moves the nearest atoms: 3 Cu by 0.04 Å outwards on average; 10 In by 0.02 to 0.13 Å inwards.", "A learned potential (PET-OMat) gave DFT its first guess, and found no other low minimum by pushing the atoms around this vacancy."]}, "run_times": {"this_property": ["The learned potential PET-OMat, relaxations of a supercell with a vacancy (47 atoms, 1 defect position): 27 s on 16 vCPUs (AMD EPYC).", "r²SCAN relaxation in a fixed cell, 2 runs (16 k-points): 25 s (48 atoms, 3 steps) and 29 s (47 atoms, 4 steps) on 16 vCPUs (AMD EPYC).", "r²SCAN single point, 5 runs: from 11 s (8 atoms, 864 k-points) to 2.0 min (47 atoms, 144 k-points) on 16 vCPUs (AMD EPYC), summing to 4.1 min.", "r²SCAN single point (8 atoms, 96 k-points): 13 s on 4 vCPUs (Intel Xeon).", "Together these used 88 vCPU-minutes.", "Its runs, timed or not, include those on the perfect crystal, but not any shared ones behind its element's energy."]}}